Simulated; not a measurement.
{"formula": "AgAu7Ga2Sb2", "space_group": "I4/mmm", "property": "optical response and colour of a metal", "method": {"name": "r²SCAN", "program": "dft", "known_error": "In our tests on 21 metals, its reflectance near 633 nm missed the measured one by 4 percentage points in the median, but by 19 to 28 in copper, TiN and AuAl₂, and in an earlier test by 38 in VN."}, "notes": ["The spectrum is that of independent particles, without local fields or spin–orbit coupling. The free electrons' damping isn't calculated, but taken as 0.1 eV. The transitions between bands are smeared by 0.1 eV, and their lifetimes, which would smooth peaks and dips, are left out.", "A reflectance is a flat surface's at normal incidence, and the colour is that of its mirror reflection in daylight. They and ε are means over polarisations. The film is free-standing and has that mean ε, and the sunlight is AM1.5G. The sphere is far smaller than the wavelength, and a value for a range is a mean over photon energy.", "r²SCAN puts the filled d bands of Au too high, so any transitions from them begin too low, in a true metal by some tenths of an eV.", "The lowest plasmon is taken as the first energy at which ε₁ rises through zero with an ε₂ under 2, or under 5 if that zero is sharp."], "values": {"unscreened_plasma_energy_of_free_electrons_eV": 6.0, "least_unscreened_plasma_energy_over_polarisations_eV": 3.12, "polarisation_of_plasmon_and_onset": "across c", "lowest_plasmon_eV": null, "interband_onset_eV": null, "reflectance_percent": {"450 nm": 72, "550 nm": 80, "633 nm": 80, "650 nm": 80}, "permittivity_at_633_nm": {"ε1": -20, "ε2": 17}, "interband_ε2": {"0.5 eV": 96, "0.75 eV": 65, "1 eV": 52, "1.25 eV": 39, "1.5 eV": 30, "2 eV": 16, "3 eV": 6.3, "5 eV": 4.3}, "plasmonic_quality_−ε1/ε2_at_633_nm": 1.2, "colour_CIELAB": {"L*": 91, "a*": -2, "b*": 6, "C*": 7}, "sunlight_absorbed_by_an_opaque_piece_percent": 21, "daylight_through_a_10_nm_film_percent": 26, "width_of_hyperbolic_range_eV": 0.0, "absorption_of_a_small_sphere_in_water_um2_per_um3": {"400 to 700 nm": 17, "700 to 1350 nm": 1.9}, "mean_interband_ε2_from_800_to_2500_nm": 53}, "structure": {"cell": {"a": 4.002, "c": 31.783}, "sites": [["Ag", "2a", 0, 0, 0], ["Au", "2b", 0, 0, 0.5], ["Au", "4e", 0, 0, 0.299], ["Au", "8g", 0, 0.5, 0.0699], ["Ga", "4e", 0, 0, 0.3768], ["Sb", "4e", 0, 0, 0.2123]], "relaxed_in": "r²SCAN", "starting_structure": "a calculated one from the Alexandria database"}, "ground_state": {"method": "r²SCAN", "program": "dft", "energy_above_hull_meV_per_atom": 68, "magnetic_order": "none"}, "notes_on_the_results": {"notes": ["The free electrons' plasma energy is 6.00 eV (7.0 across c and 3.1 along c). The plasmon is given for light polarised across c, where the crystal conducts best. That polarisation's ε₁ first rises through zero at 8.39 eV, but with an ε₂ of 2.3 that is too damped to count as a plasmon. With such a loss a zero counts only if its width is under a fifth of its energy, and this one's width is more than that energy. That polarisation has no plasmon up to 21 eV.", "For light polarised across c, the ε₂ of the transitions between bands is already over 1 at 0.3 eV, the lowest energy that is looked at, so no onset is given.", "At 633 nm, by axis, ε is −24 + 9.6i across c and −11 + 32i along c. Depending on the polarisation, it reflects 87% across c and 68% along c, a contrast of 19 points.", "The absorption of a small sphere of it in water has no strong, clear peak between 0.5 and 5 eV, but rises to 111 μm² per μm³ by 5 eV. The sphere's plasmon needs ε₁ near −3.5 and a small ε₂.", "From 0.44 eV to 1.31 eV, ε₁ is negative for one polarisation and positive for another. But to count as hyperbolic it has to be larger in size than ε₂ in both, and no such range is 0.05 eV wide. Within that stretch it comes nearest at 0.70 eV, where ε is −126 + 91i across c and 21 + 58i along c."]}, "run_times": {"this_property": ["r²SCAN single point with independent-particle optics (12 atoms, 256 k-points, 128-point k-mesh for the optics, 181 bands, k·p interpolation between the k-points): 5.3 min on 4 vCPUs (Intel Xeon)."]}}